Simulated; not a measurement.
{"formula": "Ti3Ir", "space_group": "Pm-3n", "property": "relaxed structure and ground state", "method": {"name": "r²SCAN", "program": "dft", "spin_orbit_shift_from": {"band gap": "r²SCAN+SOC", "formation energy": "r²SCAN+SOC"}, "in_general": "The crystal is relaxed with density functional theory in a plane-wave PAW code, using r²SCAN, a meta-GGA functional, with spin. DFT starts from a learned potential's guess (PET-MAD or PET-OMat) where that lies near the starting structure, and from the starting structure too where the guess goes far. A few collinear magnetic orders are tried wherever a moment survives, and the relaxation keeps the starting symmetry unless such an order lowers it. All this is at 0 K, for perfectly ordered crystals, without zero-point energy, spin–orbit coupling, a Hubbard U or long-range dispersion forces."}, "structure": {"cell": {"a": 5.004}, "sites": [["Ti", "6c", 0.25, 0, 0.5], ["Ir", "2a", 0, 0, 0]], "relaxed_in": "r²SCAN", "starting_structure": "a measured one from the Crystallography Open Database", "before_relaxation": {"space_group": "Pm-3n", "cell": {"a": 5.009}, "sites": [["Ti", "6c", 0.25, 0, 0.5], ["Ir", "2a", 0, 0, 0]]}}, "values": {"volume_Å3_per_atom": 15.66, "density_g_per_cm3": 8.9, "formation_energy_eV_per_atom": -0.615, "cohesive_energy_eV_per_atom": 5.91, "band_gap_eV": 0.0, "formation_energy_with_spin_orbit_eV_per_atom": -0.622, "band_gap_with_spin_orbit_eV": 0.0, "magnetic_order": "ferrimagnetic", "net_spin_moment_μB_per_formula_unit": 0.35, "largest_atomic_spin_moment_μB": 0.34}, "measured": ["Measured at an unlisted temperature: a = 5.009 Å (Eremenko et al., Soviet Powder Metallurgy and Metal Ceramics 5, 487, 1966; COD 1537950). The relaxed volume is 0.3% smaller."], "notes_on_the_results": {"notes": ["Relaxed Ti₃Ir: space group Pm-3n, 8 atoms in the primitive cell, 15.66 Å³ per atom, 8.90 g/cm³", "Neighbours: Ti has 10 Ti (2 at 2.50 and 8 at 3.06 Å) and 4 Ir at 2.80 Å. Ir has 12 Ti at 2.80 Å [icosahedron].", "Formation energy: −0.615 eV per atom, from ω-Ti (space group P6/mmm, lower in r²SCAN than its usual form) and fcc Ir (space group Fm-3m).", "Magnetism: ferrimagnetic, with a net moment of 0.35 μB per formula unit (μ₀M = 0.066 T). Spins are parallel out to 2.50 Å, and opposed in 2/3 of the Ti–Ti pairs at 3.06 Å. The moments within atomic spheres, whose radii are about 0.4 of each atom's shortest bond and so grow with it, are Ti 0.30 and −0.34 μB. DFT often gives a metal weak moments that the real one lacks, so these may not be real.", "This is the lowest state found from 11 collinear starts. On the structure relaxed from parallel spins, rougher runs with fewer k-points give the states these energies in meV per Ti, by the share of Ti–Ti pairs that are opposed: this order (none at 2.50 Å, 2/3 at 3.06 Å and none at 5.00 Å), −3.9; parallel, 0; none at 2.50 Å, all at 3.06 Å and none at 5.00 Å (0.3 μB on only 2/3 of the Ti), +0.5; half at 2.50 Å, all at 3.06 Å and 2/3 at 5.00 Å (0.2 μB on only 2/3 of the Ti), +5.2. With the full k-points, and relaxed only where that promised a gain, this state lies 4.1 meV per Ti below parallel spins. This order promised next to none, so its structure is the one to which the parallel start relaxed. The list leaves out further states, from +5.4 up.", "Band gap (r²SCAN): none, so it is a metal. The density of states at the Fermi level, averaged over about 0.1 eV, is 0.94 per eV per atom. Its spin polarisation is 1%, in favour of the minority spin.", "In r²SCAN it is a metal with spin–orbit coupling and without it. The coupling raises the density of states at the Fermi level by 0.01 per eV per atom, to 0.95.", "Spin moments in μB with the coupling (and without it, on the same k-mesh), started from the ground state's own along c: Ti 0.32 (0.32), net 0.38 (0.38) per formula unit. Orbital moments aren't counted.", "In r²SCAN the coupling lowers the formation energy by 0.007 eV per atom, to −0.622."], "on_the_method": {"caveats": ["Its ground state is ferrimagnetic by opposed spins, unequal in size or number, on sites that are all alike in the starting structure."]}}, "run_times": {"this_calculation": ["r²SCAN single point, 6 runs (8 atoms): from 3 s (256 k-points, light settings) to 17 s (686 k-points, spin-polarised) on 4 vCPUs (AMD EPYC), summing to 47 s.", "r²SCAN single point (16 atoms, 128 k-points, spin-polarised, light settings): 9 s on 16 vCPUs (AMD EPYC).", "r²SCAN relaxation (8 atoms, 500 k-points, spin-polarised, 4 steps): 6 s on 16 vCPUs (AMD EPYC).", "r²SCAN single point, 6 runs (spin-polarised, light settings): from 35 s (8 atoms, 256 k-points) to 69 s (16 atoms, 128 k-points) on 4 vCPUs (AMD EPYC), summing to 4.9 min.", "r²SCAN single point (16 atoms, 128 k-points, spin-polarised, light settings): 16 s on 16 vCPUs (AMD EPYC).", "r²SCAN single point with band energies (8 atoms, 686 k-points, bands at 230 k-points, spin-polarised): 26 s on 16 vCPUs (Intel Xeon).", "r²SCAN single point with density of states (8 atoms, 128 k-points, 1,024-point k-mesh for the density of states, spin-polarised): 14 s on 4 vCPUs (AMD EPYC).", "r²SCAN+SOC single point with density of states (8 atoms, 128 k-points, 1,024-point k-mesh for the density of states): 39 s on 16 vCPUs (AMD EPYC).", "Together these used 49 vCPU-minutes."]}}